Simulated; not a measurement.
{"formula": "TaNb2Zn", "space_group": "P4mm", "property": "Bader charges", "method": {"name": "r²SCAN, with Bader's analysis of the density", "program": "our DFT code", "known_error": "In our tests on over 100 crystals, our DFT code's and VASP's mean charges of an element differed by 0.01 e in the median, and by about 0.3 e at most, in perchlorates, where our DFT code's match a calculation with all the electrons."}, "notes": ["Sites are numbered by element in the order of the structure's list, and are given only where an element's atoms differ by 0.05 e or more.", "A Bader charge is not an oxidation state: in a salt it's usually smaller, and in an alloy it also counts how the atoms share the space.", "Our own script averages the atoms' charges, and gives any maximum of the density on a bond between two like atoms of a non-metal or metalloid to those atoms.", "Electrons between the atoms, as in an electride, count as an atom's unless the density has a maximum there.", "The values leave out spin–orbit coupling."], "values": {"mean_charges_e": {"Ta": 0.26, "Nb": 0.21, "Zn": -0.69}, "charges_of_unlike_sites_e": {"Nb1": 0.36, "Nb2": 0.07}, "mean_basin_volumes_Å3": {"Ta": 18.0, "Nb": 17.0, "Zn": 16.0}}, "structure": {"cell": {"a": 3.36, "c": 6.018}, "sites": [["Ta", "1a", 0, 0, 0], ["Nb", "1a", 0, 0, 0.4937], ["Nb", "1b", 0.5, 0.5, 0.7463], ["Zn", "1b", 0.5, 0.5, 0.2451]], "relaxed_in": "r²SCAN", "starting_structure": "a calculated one from the Alexandria database"}, "ground_state": {"method": "r²SCAN", "program": "our DFT code", "energy_above_hull_meV_per_atom": 70, "magnetic_order": "none"}, "run_times": {"this_property": ["Our DFT code, r²SCAN single point with Bader charges (4 atoms, 3,150 k-points): 30 s on 4 vCPUs (Intel Xeon)."]}}